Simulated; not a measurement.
{"formula": "ZrCo", "space_group": "Pm-3m", "property": "relaxed structure and ground state", "method": {"name": "rev-vdW-DF2", "program": "VASP 6.6.1", "in_general": "The crystal is relaxed with density functional theory in VASP, a plane-wave PAW code, using rev-vdW-DF2, a nonlocal van der Waals functional, with spin. DFT starts from a learned potential's guess (PET-MAD or PET-OMat) where that lies near the starting structure, and from the starting structure too where the guess goes far. A few collinear magnetic orders are tried wherever a moment survives, and the relaxation keeps the starting symmetry unless such an order lowers it. All this is at 0 K, for perfectly ordered crystals, without zero-point energy, spin–orbit coupling or a Hubbard U. VASP gives the energies, forces and stresses, and our own optimiser moves the atoms and the cell, with the stress corrected for the finite cutoff.", "caveats": ["This functional's exchange is a GGA's, which makes a magnetic insulator's gap far too narrow, or closes it. In our test rev-vdW-DF2 gave NiCl₂ 1.0 eV, where HSE06 gave 4.2."]}, "notes": ["This functional's exchange is a GGA's, which makes a magnetic insulator's gap far too narrow, or closes it. In our test rev-vdW-DF2 gave NiCl₂ 1.0 eV, where HSE06 gave 4.2."], "values": {"volume_Å3_per_atom": 15.82, "density_g_per_cm3": 7.88, "formation_energy_eV_per_atom": -0.321, "band_gap_eV": 0.0, "magnetic_order": "antiferromagnetic", "net_spin_moment_μB_per_formula_unit": 0.0, "largest_atomic_spin_moment_μB": 0.58}, "structure": {"cell": {"a": 3.163}, "sites": [["Zr", "1a", 0, 0, 0], ["Co", "1b", 0.5, 0.5, 0.5]], "relaxed_in": "rev-vdW-DF2", "starting_structure": "a measured one from the Crystallography Open Database", "before_relaxation": {"space_group": "Pm-3m", "cell": {"a": 3.194}, "sites": [["Zr", "1a", 0, 0, 0], ["Co", "1b", 0.5, 0.5, 0.5]]}}, "measured": ["Measured at an unlisted temperature: a = 3.194 Å (Vestnik Moskovskogo Universiteta, Khimiya 23, 35, 1968; COD 1524036). The relaxed volume is 2.9% smaller."], "notes_on_the_results": {"notes": ["Relaxed ZrCo: space group Pm-3m, 2 atoms in the primitive cell, 15.82 Å³ per atom, 7.88 g/cm³", "Neighbours: Zr has 8 Co at 2.74 Å and 6 Zr at 3.16 Å. Co has 8 Zr at 2.74 Å and 6 Co at 3.16 Å.", "Formation energy: −0.321 eV per atom, from hcp Zr (space group P6_3/mmc) and ferromagnetic hcp Co (space group P6_3/mmc).", "Magnetism: undecided, since the lowest states are too close to rank with confidence. The results here are for one of them, which is antiferromagnetic, with no net moment. Spins are opposed in all of the Co–Co pairs at 3.16 Å and in none at 4.47 Å. The spins form alternating (111) layers, 1.8 Å apart. The moments within atomic spheres, whose radii are about 0.4 of each atom's shortest bond and so grow with it, are Co ±0.58 μB. DFT often gives a metal weak moments that the real one lacks, so these may not be real.", "This is the lowest state found from six collinear starts. On the structure relaxed from parallel spins, rougher runs with fewer k-points give the states these energies in meV per Co, by the share of Co–Co pairs that are opposed: this order (all at 3.18 Å), −9.5; parallel (0.9 μB on Co), −6.2; 2/3 at 3.18 Å, −4.0; 1/3 at 3.18 Å (0.4 μB on Co), −2.9; no moments, 0. With each relaxed and with the full k-points, this state lies 2.6 meV per Co below the state without moments.", "Band gap (rev-vdW-DF2): none, so it is a metal. The density of states at the Fermi level, averaged over about 0.1 eV, is 1.03 per eV per atom."]}, "run_times": {"this_calculation": ["The learned potential PET-OMat, first guess at the structure, which DFT may not use (2 atoms): 5 s on 4 vCPUs (AMD EPYC).", "VASP, rev-vdW-DF2 single point, 9 runs (light settings): from 15 s (2 atoms, 12×12×12 k-mesh) to 98 s (4 atoms, 864 k-points, spin-polarised) on 16 vCPUs, summing to 5.7 min.", "The learned potential PET-OMat, finite-difference Hessian to precondition DFT's relaxation, 8 runs: from 4 s to 8 s (both of those: 2 atoms) on 4 vCPUs, summing to 42 s.", "VASP, rev-vdW-DF2 relaxation, 8 runs: from 47 s (2 atoms, 1,458 k-points, 3 steps) to 17 min (4 atoms, 12×12×12 k-mesh, spin-polarised, 4 steps) on 16 vCPUs, summing to 40 min.", "VASP, rev-vdW-DF2 single point with band energies (4 atoms, 12×12×12 k-mesh, bands at 72 k-points, spin-polarised): 2.6 min on 16 vCPUs (AMD EPYC).", "Together these used 13 vCPU-hours."]}}